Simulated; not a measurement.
{"material": "amorphous Nb₀.₈Ti₀.₂O₁.₄₆N₀.₆₃ on 4H-SiC", "family": "amorphous insulators on GaN and silicon carbide", "design": {"channel": "4H-SiC", "host": "Nb", "guest": "Ti", "share": 0.2, "nitrogen": 0.3}, "what": "one periodic stack of amorphous Nb₀.₈Ti₀.₂O₁.₄₆N₀.₆₃ and 4H-SiC(0001), with two interfaces", "formula": "Nb24Ti6C120H24N22O51Si120", "method": "Quenched from the melt with the learned potential PET-MAD, and partly relaxed in r²SCAN with the channel's inner planes held. The barriers use this stack's line-up, HSE06 edges for the channel, and dielectric-dependent PBE0 edges for the vibrating glass. The channel is two mirrored halves, whose backs are capped with hydrogen and face each other across a gap.", "check_against_measurements": {"summary": "Barriers for holes were compared with 18 photoemission values from three groups, mostly of simple oxides on GaN. A change of insulator within one group's values was 0.63 eV off, against 1.03 eV for predicting no change, but among the metal oxides alone it was hardly better than predicting no change. Barriers for electrons failed the same check (1.6 eV off, no better than no change), and oxynitrides, the interface's own dipole and the other properties are unchecked.", "properties": {"barrier for holes": {"bar": "missed, with an error in a change of 0.63 eV, where 0.5 was allowed and predicting no change gives 1.03", "least_change_taken_as_resolved": "0.65 eV"}}, "failed": {"barrier for electrons": "an error in a change of 1.63 eV, against a bar of 0.50 and 1.60 for predicting no change"}}, "known_limit": "Against 12 measured cases on GaN and SiC, ten of this method's conduction edges were within about 0.8 eV, as often high as low. MgO's was about 3 eV too low, and that of an oxide of Al and Ti 1.5 eV too high. So a change in the barrier for electrons between insulators was no better than predicting none.", "caveats": ["By our own rule, a cell is partly crystallised if its cations' strongest Bragg peak is over half a perfect crystal's. Glassy ones have 0.15 to 0.4 of it, and some lie between.", "The hybrid's gaps of these glasses can miss those of real films by about 2 eV either way. Silica's is 9.9 eV against a measured 8.9 (Afanas'ev and Stesmans, 2000), and MgO's barriers on GaN are 2.3 eV for holes and 0.1 for electrons, against a measured 1.2 and 2.8 (Supardan and colleagues, 2019)."], "quench_ps": 13.8, "partly_crystallised": false, "strongest_bragg_peak_of_the_cations": 0.299, "barriers_ev": {"electrons": -0.998, "holes": 1.162}, "r2scan_gap_at_one_k_point_ev": 1.537, "largest_force_left_ev_angstrom": 0.145, "structure_from_learned_potential": {"lattice_angstrom": [[9.228, 5.328, 0.0], [-9.228, 5.328, 0.0], [0.0, 0.0, 43.453]], "sites_fractional": [["Si", 0.0002, 0.5075, 0.6325], ["Si", 0.1684, 0.838, 0.6322], ["Si", 0.9992, 0.0044, 0.6334], ["Si", 0.1687, 0.3374, 0.6323], ["Si", 0.3347, 0.6688, 0.6304], ["Si", 0.3349, 0.1721, 0.6325], ["Si", 0.501, 0.5017, 0.6313], ["Si", 0.6734, 0.8347, 0.6299], ["Si", 0.5042, 0.0029, 0.6308], ["Si", 0.6693, 0.3365, 0.6293], ["Si", 0.8386, 0.672, 0.6302], ["Si", 0.8341, 0.1708, 0.631], ["C", 0.1675, 0.671, 0.6171], ["C", 0.3356, 0.0041, 0.6178], ["C", 0.1662, 0.1691, 0.6176], ["C", 0.334, 0.5016, 0.6164], ["C", 0.5042, 0.8358, 0.616], ["C", 0.5006, 0.3352, 0.6165], ["C", 0.6693, 0.6666, 0.6161], ["C", 0.8368, 0.0047, 0.6165], ["C", 0.6683, 0.169, 0.6153], ["C", 0.8358, 0.5045, 0.616], ["C", 0.0035, 0.8405, 0.6167], ["C", 0.0025, 0.3396, 0.618], ["Si", 0.1664, 0.6674, 0.5733], ["Si", 0.3335, 0.0008, 0.5735], ["Si", 0.1662, 0.1667, 0.5736], ["Si", 0.3331, 0.4998, 0.5731], ["Si", 0.5009, 0.8339, 0.5728], ["Si", 0.4995, 0.3333, 0.573], ["Si", 0.6668, 0.6662, 0.5728], ["Si", 0.8343, 0.001, 0.573], ["Si", 0.6667, 0.1665, 0.5725], ["Si", 0.834, 0.5009, 0.5727], ["Si", 0.0009, 0.8352, 0.5732], ["Si", 0.0007, 0.3349, 0.5736], ["C", 0.1667, 0.5, 0.5584], ["C", 0.3333, 0.8333, 0.5584], ["C", 0.1667, 1.0, 0.5584], ["C", 0.3333, 0.3333, 0.5584], ["C", 0.5, 0.6667, 0.5584], ["C", 0.5, 0.1667, 0.5584], ["C", 0.6667, 0.5, 0.5584], ["C", 0.8333, 0.8333, 0.5584], ["C", 0.6667, 1.0, 0.5584], ["C", 0.8333, 0.3333, 0.5584], ["C", 0.0, 0.6667, 0.5584], ["C", 0.0, 0.1667, 0.5584], ["Si", 0.1667, 0.5, 0.5148], ["Si", 0.3333, 0.8333, 0.5148], ["Si", 0.1667, 1.0, 0.5148], ["Si", 0.3333, 0.3333, 0.5148], ["Si", 0.5, 0.6667, 0.5148], ["Si", 0.5, 0.1667, 0.5148], ["Si", 0.6667, 0.5, 0.5148], ["Si", 0.8333, 0.8333, 0.5148], ["Si", 0.6667, 1.0, 0.5148], ["Si", 0.8333, 0.3333, 0.5148], ["Si", 0.0, 0.6667, 0.5148], ["Si", 0.0, 0.1667, 0.5148], ["C", 0.1667, 0.6667, 0.5003], ["C", 0.3333, 0.0, 0.5003], ["C", 0.1667, 0.1667, 0.5003], ["C", 0.3333, 0.5, 0.5003], ["C", 0.5, 0.8333, 0.5003], ["C", 0.5, 0.3333, 0.5003], ["C", 0.6667, 0.6667, 0.5003], ["C", 0.8333, 0.0, 0.5003], ["C", 0.6667, 0.1667, 0.5003], ["C", 0.8333, 0.5, 0.5003], ["C", 0.0, 0.8333, 0.5003], ["C", 0.0, 0.3333, 0.5003], ["Si", 0.1667, 0.6667, 0.4568], ["Si", 0.3333, 0.0, 0.4568], ["Si", 0.1667, 0.1667, 0.4568], ["Si", 0.3333, 0.5, 0.4568], ["Si", 0.5, 0.8333, 0.4568], ["Si", 0.5, 0.3333, 0.4568], ["Si", 0.6667, 0.6667, 0.4568], ["Si", 0.8333, 0.0, 0.4568], ["Si", 0.6667, 0.1667, 0.4568], ["Si", 0.8333, 0.5, 0.4568], ["Si", 0.0, 0.8333, 0.4568], ["Si", 0.0, 0.3333, 0.4568], ["C", 1.0, 0.5, 0.4425], ["C", 0.1667, 0.8333, 0.4425], ["C", 0.0, 0.0, 0.4425], ["C", 0.1667, 0.3333, 0.4425], ["C", 0.3333, 0.6667, 0.4425], ["C", 0.3333, 0.1667, 0.4425], ["C", 0.5, 0.5, 0.4425], ["C", 0.6667, 0.8333, 0.4425], ["C", 0.5, 1.0, 0.4425], ["C", 0.6667, 0.3333, 0.4425], ["C", 0.8333, 0.6667, 0.4425], ["C", 0.8333, 0.1667, 0.4425], ["Si", 1.0, 0.5, 0.3989], ["Si", 0.1667, 0.8333, 0.3989], ["Si", 0.0, 0.0, 0.3989], ["Si", 0.1667, 0.3333, 0.3989], ["Si", 0.3333, 0.6667, 0.3989], ["Si", 0.3333, 0.1667, 0.3989], ["Si", 0.5, 0.5, 0.3989], ["Si", 0.6667, 0.8333, 0.3989], ["Si", 0.5, 1.0, 0.3989], ["Si", 0.6667, 0.3333, 0.3989], ["Si", 0.8333, 0.6667, 0.3989], ["Si", 0.8333, 0.1667, 0.3989], ["C", 0.1667, 0.6667, 0.3844], ["C", 0.3333, 0.0, 0.3844], ["C", 0.1667, 0.1667, 0.3844], ["C", 0.3333, 0.5, 0.3844], ["C", 0.5, 0.8333, 0.3844], ["C", 0.5, 0.3333, 0.3844], ["C", 0.6667, 0.6667, 0.3844], ["C", 0.8333, 0.0, 0.3844], ["C", 0.6667, 0.1667, 0.3844], ["C", 0.8333, 0.5, 0.3844], ["C", 0.0, 0.8333, 0.3844], ["C", 0.0, 0.3333, 0.3844], ["H", 0.1667, 0.6667, 0.3597], ["H", 0.3333, 0.0, 0.3597], ["H", 0.1667, 0.1667, 0.3597], ["H", 0.3333, 0.5, 0.3597], ["H", 0.5, 0.8333, 0.3597], ["H", 0.5, 0.3333, 0.3597], ["H", 0.6667, 0.6667, 0.3597], ["H", 0.8333, 0.0, 0.3597], ["H", 0.6667, 0.1667, 0.3597], ["H", 0.8333, 0.5, 0.3597], ["H", 0.0, 0.8333, 0.3597], ["H", 0.0, 0.3333, 0.3597], ["Si", 0.0031, 0.508, 0.9989], ["Si", 0.1681, 0.8362, 0.9997], ["Si", 0.9991, 0.0045, 0.0007], ["Si", 0.1685, 0.3372, 0.0016], ["Si", 0.332, 0.6699, 0.9998], ["Si", 0.3299, 0.1671, 0.0006], ["Si", 0.4993, 0.5031, 0.0002], ["Si", 0.6665, 0.8327, 0.9998], ["Si", 0.4984, 0.0059, 0.9993], ["Si", 0.6684, 0.3341, 0.999], ["Si", 0.8311, 0.67, 0.9982], ["Si", 0.8304, 0.168, 0.0007], ["C", 0.1675, 0.6705, 0.0151], ["C", 0.3325, 0.0024, 0.0147], ["C", 0.1662, 0.1692, 0.0158], ["C", 0.3343, 0.5048, 0.0147], ["C", 0.5, 0.8375, 0.013], ["C", 0.4996, 0.3348, 0.0132], ["C", 0.6659, 0.6673, 0.0151], ["C", 0.8315, 0.0013, 0.0145], ["C", 0.6648, 0.1679, 0.0151], ["C", 0.8339, 0.5036, 0.013], ["C", 0.9997, 0.8357, 0.0132], ["C", 0.9994, 0.3373, 0.0136], ["Si", 0.1667, 0.6673, 0.058], ["Si", 0.3333, 0.0003, 0.058], ["Si", 0.1666, 0.1668, 0.0585], ["Si", 0.3338, 0.5012, 0.0581], ["Si", 0.5, 0.8343, 0.0573], ["Si", 0.5002, 0.3337, 0.0574], ["Si", 0.6667, 0.6666, 0.0579], ["Si", 0.8328, 0.9999, 0.0579], ["Si", 0.666, 0.1667, 0.0581], ["Si", 0.8334, 0.5008, 0.0571], ["Si", 0.9998, 0.8334, 0.0573], ["Si", 0.9997, 0.3343, 0.0576], ["C", 0.1667, 0.5, 0.0723], ["C", 0.3333, 0.8333, 0.0723], ["C", 0.1667, 1.0, 0.0723], ["C", 0.3333, 0.3333, 0.0723], ["C", 0.5, 0.6667, 0.0723], ["C", 0.5, 0.1667, 0.0723], ["C", 0.6667, 0.5, 0.0723], ["C", 0.8333, 0.8333, 0.0723], ["C", 0.6667, 1.0, 0.0723], ["C", 0.8333, 0.3333, 0.0723], ["C", 0.0, 0.6667, 0.0723], ["C", 0.0, 0.1667, 0.0723], ["Si", 0.1667, 0.5, 0.1159], ["Si", 0.3333, 0.8333, 0.1159], ["Si", 0.1667, 1.0, 0.1159], ["Si", 0.3333, 0.3333, 0.1159], ["Si", 0.5, 0.6667, 0.1159], ["Si", 0.5, 0.1667, 0.1159], ["Si", 0.6667, 0.5, 0.1159], ["Si", 0.8333, 0.8333, 0.1159], ["Si", 0.6667, 1.0, 0.1159], ["Si", 0.8333, 0.3333, 0.1159], ["Si", 0.0, 0.6667, 0.1159], ["Si", 0.0, 0.1667, 0.1159], ["C", 0.1667, 0.6667, 0.1304], ["C", 0.3333, 0.0, 0.1304], ["C", 0.1667, 0.1667, 0.1304], ["C", 0.3333, 0.5, 0.1304], ["C", 0.5, 0.8333, 0.1304], ["C", 0.5, 0.3333, 0.1304], ["C", 0.6667, 0.6667, 0.1304], ["C", 0.8333, 0.0, 0.1304], ["C", 0.6667, 0.1667, 0.1304], ["C", 0.8333, 0.5, 0.1304], ["C", 0.0, 0.8333, 0.1304], ["C", 0.0, 0.3333, 0.1304], ["Si", 0.1667, 0.6667, 0.1738], ["Si", 0.3333, 0.0, 0.1738], ["Si", 0.1667, 0.1667, 0.1738], ["Si", 0.3333, 0.5, 0.1738], ["Si", 0.5, 0.8333, 0.1738], ["Si", 0.5, 0.3333, 0.1738], ["Si", 0.6667, 0.6667, 0.1738], ["Si", 0.8333, 0.0, 0.1738], ["Si", 0.6667, 0.1667, 0.1738], ["Si", 0.8333, 0.5, 0.1738], ["Si", 0.0, 0.8333, 0.1738], ["Si", 0.0, 0.3333, 0.1738], ["C", 1.0, 0.5, 0.1882], ["C", 0.1667, 0.8333, 0.1882], ["C", 0.0, 0.0, 0.1882], ["C", 0.1667, 0.3333, 0.1882], ["C", 0.3333, 0.6667, 0.1882], ["C", 0.3333, 0.1667, 0.1882], ["C", 0.5, 0.5, 0.1882], ["C", 0.6667, 0.8333, 0.1882], ["C", 0.5, 1.0, 0.1882], ["C", 0.6667, 0.3333, 0.1882], ["C", 0.8333, 0.6667, 0.1882], ["C", 0.8333, 0.1667, 0.1882], ["Si", 1.0, 0.5, 0.2318], ["Si", 0.1667, 0.8333, 0.2318], ["Si", 0.0, 0.0, 0.2318], ["Si", 0.1667, 0.3333, 0.2318], ["Si", 0.3333, 0.6667, 0.2318], ["Si", 0.3333, 0.1667, 0.2318], ["Si", 0.5, 0.5, 0.2318], ["Si", 0.6667, 0.8333, 0.2318], ["Si", 0.5, 1.0, 0.2318], ["Si", 0.6667, 0.3333, 0.2318], ["Si", 0.8333, 0.6667, 0.2318], ["Si", 0.8333, 0.1667, 0.2318], ["C", 0.1667, 0.6667, 0.2463], ["C", 0.3333, 0.0, 0.2463], ["C", 0.1667, 0.1667, 0.2463], ["C", 0.3333, 0.5, 0.2463], ["C", 0.5, 0.8333, 0.2463], ["C", 0.5, 0.3333, 0.2463], ["C", 0.6667, 0.6667, 0.2463], ["C", 0.8333, 0.0, 0.2463], ["C", 0.6667, 0.1667, 0.2463], ["C", 0.8333, 0.5, 0.2463], ["C", 0.0, 0.8333, 0.2463], ["C", 0.0, 0.3333, 0.2463], ["H", 0.1667, 0.6667, 0.2709], ["H", 0.3333, 0.0, 0.2709], ["H", 0.1667, 0.1667, 0.2709], ["H", 0.3333, 0.5, 0.2709], ["H", 0.5, 0.8333, 0.2709], ["H", 0.5, 0.3333, 0.2709], ["H", 0.6667, 0.6667, 0.2709], ["H", 0.8333, 0.0, 0.2709], ["H", 0.6667, 0.1667, 0.2709], ["H", 0.8333, 0.5, 0.2709], ["H", 0.0, 0.8333, 0.2709], ["H", 0.0, 0.3333, 0.2709], ["O", 0.5148, 0.9721, 0.778], ["Nb", 0.7575, 0.7853, 0.8044], ["Nb", 0.3106, 0.4014, 0.8418], ["O", 0.6758, 0.318, 0.962], ["O", 0.1712, 0.1541, 0.7259], ["N", 0.684, 0.8254, 0.6693], ["Nb", 0.4773, 0.6039, 0.7526], ["N", 0.4158, 0.3969, 0.7451], ["O", 0.6172, 0.5796, 0.7891], ["Ti", 0.14, 0.1757, 0.9414], ["N", 0.0559, 0.225, 0.9083], ["O", 0.1611, 0.8451, 0.6704], ["O", 0.6765, 0.3314, 0.6664], ["O", 0.0563, 0.5113, 0.7914], ["Nb", 0.2366, 0.685, 0.8155], ["O", 0.0037, 0.0255, 0.9633], ["O", 0.3207, 0.6425, 0.7762], ["O", 0.6235, 0.7991, 0.7745], ["Ti", 0.9211, 0.1475, 0.7038], ["O", 0.9397, 0.7968, 0.808], ["Nb", 0.3374, 0.3573, 0.6958], ["O", 0.7883, 0.4667, 0.7882], ["Nb", 0.5154, 0.044, 0.8217], ["O", 0.0141, 0.8458, 0.7156], ["O", 0.4995, 0.5124, 0.962], ["N", 0.3265, 0.8807, 0.8305], ["N", 0.8286, 0.9613, 0.7284], ["O", 0.3092, 0.5798, 0.8391], ["Nb", 0.6795, 0.8956, 0.8784], ["Ti", 0.1411, 0.9074, 0.8135], ["O", 0.1522, 0.9942, 0.8503], ["O", 0.7253, 0.4651, 0.8451], ["O", 0.9887, 0.0049, 0.6722], ["O", 0.4921, 0.0252, 0.9611], ["N", 0.3285, 0.0024, 0.7281], ["O", 0.1846, 0.8378, 0.9619], ["N", 0.7548, 0.1562, 0.7277], ["O", 0.1948, 0.069, 0.9114], ["N", 0.3203, 0.1754, 0.6727], ["O", 0.6072, 0.2778, 0.7222], ["Nb", 0.123, 0.4877, 0.7475], ["Nb", 0.6935, 0.1822, 0.9326], ["O", 0.2994, 0.5257, 0.7256], ["Nb", 0.3323, 0.8586, 0.7496], ["O", 0.3093, 0.1528, 0.9627], ["Nb", 0.2525, 0.2422, 0.7676], ["Nb", 0.1981, 0.0131, 0.7002], ["O", 0.1304, 0.5354, 0.9024], ["O", 0.8176, 0.6755, 0.9608], ["O", 0.1622, 0.6831, 0.7277], ["O", 0.1921, 0.8038, 0.7822], ["Ti", 0.9128, 0.487, 0.8227], ["O", 0.52, 0.2195, 0.8411], ["Nb", 0.6475, 0.6544, 0.9363], ["Nb", 0.5087, 0.8205, 0.6867], ["N", 0.1254, 0.3103, 0.7789], ["Nb", 0.3406, 0.023, 0.9291], ["N", 0.5197, 0.0027, 0.6709], ["Nb", 0.9756, 0.6443, 0.7032], ["Nb", 0.074, 0.0844, 0.8756], ["O", 0.8128, 0.1634, 0.9633], ["Nb", 0.804, 0.8004, 0.7022], ["O", 0.6649, 0.5008, 0.9089], ["Nb", 0.7406, 0.3187, 0.7519], ["O", 0.6646, 0.8132, 0.9627], ["O", 0.8294, 0.3196, 0.9044], ["N", 0.8002, 0.2115, 0.7837], ["O", 0.3192, 0.6696, 0.9617], ["O", 0.0276, 0.5382, 0.9616], ["N", 0.8302, 0.176, 0.6705], ["N", 0.3452, 0.6799, 0.6693], ["Nb", 0.592, 0.39, 0.808], ["O", 0.4195, 0.3754, 0.8743], ["O", 0.6709, 0.0206, 0.9105], ["O", 0.0389, 0.3215, 0.7237], ["O", 0.6064, 0.6787, 0.7205], ["O", 0.065, 0.6532, 0.8384], ["N", 0.9232, 0.3388, 0.8432], ["O", 0.2067, 0.0654, 0.7893], ["O", 0.1718, 0.3327, 0.6705], ["Ti", 0.6625, 0.1803, 0.6896], ["N", 0.8575, 0.0107, 0.7976], ["N", 0.3832, 0.3523, 0.8085], ["O", 0.1808, 0.3341, 0.9643], ["O", 0.9932, 0.5308, 0.6701], ["N", 0.1115, 0.2559, 0.8484], ["N", 0.4782, 0.4786, 0.6706], ["N", 0.5125, 0.1771, 0.9082], ["O", 0.8051, 0.6166, 0.7207], ["O", 0.8564, 0.6877, 0.6679], ["Nb", 0.7235, 0.0092, 0.7619], ["O", 0.2883, 0.8475, 0.9115], ["O", 0.6755, 0.7621, 0.8412], ["Ti", 0.1825, 0.6688, 0.9373], ["Nb", 0.9524, 0.2165, 0.8068], ["N", 0.592, 0.7238, 0.9027], ["O", 0.4788, 0.824, 0.7303], ["O", 0.9239, 0.4714, 0.734], ["Nb", 0.5812, 0.35, 0.8817], ["Nb", 0.0095, 0.3532, 0.8856], ["N", 0.6183, 0.9934, 0.846], ["O", 0.5565, 0.2367, 0.7828], ["N", 0.8816, 0.9606, 0.8785]]}, "structure_after_r2scan": {"lattice_angstrom": [[9.228, 5.328, 0.0], [-9.228, 5.328, 0.0], [0.0, 0.0, 43.453]], "sites_fractional": [["Si", 0.9994, 0.5035, 0.6319], ["Si", 0.1675, 0.8345, 0.6311], ["Si", 0.9991, 0.0008, 0.6328], ["Si", 0.168, 0.3334, 0.6317], ["Si", 0.3337, 0.6653, 0.6304], ["Si", 0.3332, 0.1666, 0.6319], ["Si", 0.499, 0.4963, 0.631], ["Si", 0.6723, 0.8297, 0.6296], ["Si", 0.5032, 0.9992, 0.6305], ["Si", 0.6689, 0.3324, 0.6293], ["Si", 0.8371, 0.6676, 0.6297], ["Si", 0.8341, 0.1662, 0.6307], ["C", 0.1668, 0.6676, 0.6169], ["C", 0.3351, 0.0003, 0.6173], ["C", 0.166, 0.166, 0.6172], ["C", 0.3332, 0.4987, 0.6164], ["C", 0.5034, 0.8323, 0.616], ["C", 0.5002, 0.331, 0.6165], ["C", 0.6676, 0.6621, 0.616], ["C", 0.8357, 0.0003, 0.6164], ["C", 0.6682, 0.1656, 0.6153], ["C", 0.8347, 0.5007, 0.6158], ["C", 0.0021, 0.8364, 0.6165], ["C", 0.0018, 0.3361, 0.6179], ["Si", 0.1663, 0.6667, 0.5731], ["Si", 0.3336, 0.0003, 0.5732], ["Si", 0.1662, 0.1661, 0.5734], ["Si", 0.3331, 0.4994, 0.573], ["Si", 0.5009, 0.8333, 0.5727], ["Si", 0.4995, 0.3326, 0.573], ["Si", 0.6664, 0.6653, 0.5726], ["Si", 0.834, 0.0002, 0.5729], ["Si", 0.6668, 0.166, 0.5724], ["Si", 0.8337, 0.5002, 0.5726], ["Si", 0.0006, 0.8346, 0.573], ["Si", 0.0005, 0.3342, 0.5734], ["C", 0.1667, 0.5, 0.5584], ["C", 0.3333, 0.8333, 0.5584], ["C", 0.1667, 1.0, 0.5584], ["C", 0.3333, 0.3333, 0.5584], ["C", 0.5, 0.6667, 0.5584], ["C", 0.5, 0.1667, 0.5584], ["C", 0.6667, 0.5, 0.5584], ["C", 0.8333, 0.8333, 0.5584], ["C", 0.6667, 1.0, 0.5584], ["C", 0.8333, 0.3333, 0.5584], ["C", 0.0, 0.6667, 0.5584], ["C", 0.0, 0.1667, 0.5584], ["Si", 0.1667, 0.5, 0.5148], ["Si", 0.3333, 0.8333, 0.5148], ["Si", 0.1667, 1.0, 0.5148], ["Si", 0.3333, 0.3333, 0.5148], ["Si", 0.5, 0.6667, 0.5148], ["Si", 0.5, 0.1667, 0.5148], ["Si", 0.6667, 0.5, 0.5148], ["Si", 0.8333, 0.8333, 0.5148], ["Si", 0.6667, 1.0, 0.5148], ["Si", 0.8333, 0.3333, 0.5148], ["Si", 0.0, 0.6667, 0.5148], ["Si", 0.0, 0.1667, 0.5148], ["C", 0.1667, 0.6667, 0.5003], ["C", 0.3333, 0.0, 0.5003], ["C", 0.1667, 0.1667, 0.5003], ["C", 0.3333, 0.5, 0.5003], ["C", 0.5, 0.8333, 0.5003], ["C", 0.5, 0.3333, 0.5003], ["C", 0.6667, 0.6667, 0.5003], ["C", 0.8333, 0.0, 0.5003], ["C", 0.6667, 0.1667, 0.5003], ["C", 0.8333, 0.5, 0.5003], ["C", 0.0, 0.8333, 0.5003], ["C", 0.0, 0.3333, 0.5003], ["Si", 0.1667, 0.6667, 0.4568], ["Si", 0.3333, 0.0, 0.4568], ["Si", 0.1667, 0.1667, 0.4568], ["Si", 0.3333, 0.5, 0.4568], ["Si", 0.5, 0.8333, 0.4568], ["Si", 0.5, 0.3333, 0.4568], ["Si", 0.6667, 0.6667, 0.4568], ["Si", 0.8333, 0.0, 0.4568], ["Si", 0.6667, 0.1667, 0.4568], ["Si", 0.8333, 0.5, 0.4568], ["Si", 0.0, 0.8333, 0.4568], ["Si", 0.0, 0.3333, 0.4568], ["C", 1.0, 0.5, 0.4425], ["C", 0.1667, 0.8333, 0.4425], ["C", 0.0, 0.0, 0.4425], ["C", 0.1667, 0.3333, 0.4425], ["C", 0.3333, 0.6667, 0.4425], ["C", 0.3333, 0.1667, 0.4425], ["C", 0.5, 0.5, 0.4425], ["C", 0.6667, 0.8333, 0.4425], ["C", 0.5, 1.0, 0.4425], ["C", 0.6667, 0.3333, 0.4425], ["C", 0.8333, 0.6667, 0.4425], ["C", 0.8333, 0.1667, 0.4425], ["Si", 1.0, 0.5, 0.3989], ["Si", 0.1667, 0.8333, 0.3989], ["Si", 0.0, 0.0, 0.3989], ["Si", 0.1667, 0.3333, 0.3989], ["Si", 0.3333, 0.6667, 0.3989], ["Si", 0.3333, 0.1667, 0.3989], ["Si", 0.5, 0.5, 0.3989], ["Si", 0.6667, 0.8333, 0.3989], ["Si", 0.5, 1.0, 0.3989], ["Si", 0.6667, 0.3333, 0.3989], ["Si", 0.8333, 0.6667, 0.3989], ["Si", 0.8333, 0.1667, 0.3989], ["C", 0.1667, 0.6667, 0.3844], ["C", 0.3333, 0.0, 0.3844], ["C", 0.1667, 0.1667, 0.3844], ["C", 0.3333, 0.5, 0.3844], ["C", 0.5, 0.8333, 0.3844], ["C", 0.5, 0.3333, 0.3844], ["C", 0.6667, 0.6667, 0.3844], ["C", 0.8333, 0.0, 0.3844], ["C", 0.6667, 0.1667, 0.3844], ["C", 0.8333, 0.5, 0.3844], ["C", 0.0, 0.8333, 0.3844], ["C", 0.0, 0.3333, 0.3844], ["H", 0.1667, 0.6667, 0.3597], ["H", 0.3333, 0.0, 0.3597], ["H", 0.1667, 0.1667, 0.3597], ["H", 0.3333, 0.5, 0.3597], ["H", 0.5, 0.8333, 0.3597], ["H", 0.5, 0.3333, 0.3597], ["H", 0.6667, 0.6667, 0.3597], ["H", 0.8333, 0.0, 0.3597], ["H", 0.6667, 0.1667, 0.3597], ["H", 0.8333, 0.5, 0.3597], ["H", 0.0, 0.8333, 0.3597], ["H", 0.0, 0.3333, 0.3597], ["Si", 0.0009, 0.5051, 0.9992], ["Si", 0.1665, 0.8336, 0.0001], ["Si", 0.9976, 0.0023, 0.0004], ["Si", 0.1666, 0.3341, 0.0011], ["Si", 0.3302, 0.6664, 0.9998], ["Si", 0.3282, 0.1646, 0.0003], ["Si", 0.4975, 0.4993, 0.0004], ["Si", 0.665, 0.8297, 0.9997], ["Si", 0.4971, 0.0021, 0.9998], ["Si", 0.6668, 0.3307, 0.9988], ["Si", 0.8299, 0.6667, 0.9983], ["Si", 0.8292, 0.1652, 0.0006], ["C", 0.1662, 0.6681, 0.015], ["C", 0.3315, 0.0003, 0.0146], ["C", 0.1647, 0.1669, 0.0154], ["C", 0.3324, 0.5015, 0.0145], ["C", 0.4986, 0.8343, 0.0129], ["C", 0.4984, 0.3319, 0.0131], ["C", 0.6647, 0.6647, 0.015], ["C", 0.8302, 0.9987, 0.0143], ["C", 0.6638, 0.1651, 0.0151], ["C", 0.832, 0.5007, 0.013], ["C", 0.9984, 0.8338, 0.013], ["C", 0.9982, 0.3347, 0.0133], ["Si", 0.1666, 0.6669, 0.058], ["Si", 0.3331, 1.0, 0.058], ["Si", 0.1663, 0.1665, 0.0583], ["Si", 0.3333, 0.5006, 0.058], ["Si", 0.4997, 0.8336, 0.0574], ["Si", 0.5, 0.333, 0.0574], ["Si", 0.6665, 0.6661, 0.0579], ["Si", 0.8325, 0.9994, 0.0578], ["Si", 0.6659, 0.1662, 0.0581], ["Si", 0.8329, 0.5002, 0.0572], ["Si", 0.9995, 0.8331, 0.0573], ["Si", 0.9995, 0.3338, 0.0575], ["C", 0.1667, 0.5, 0.0723], ["C", 0.3333, 0.8333, 0.0723], ["C", 0.1667, 1.0, 0.0723], ["C", 0.3333, 0.3333, 0.0723], ["C", 0.5, 0.6667, 0.0723], ["C", 0.5, 0.1667, 0.0723], ["C", 0.6667, 0.5, 0.0723], ["C", 0.8333, 0.8333, 0.0723], ["C", 0.6667, 1.0, 0.0723], ["C", 0.8333, 0.3333, 0.0723], ["C", 0.0, 0.6667, 0.0723], ["C", 0.0, 0.1667, 0.0723], ["Si", 0.1667, 0.5, 0.1159], ["Si", 0.3333, 0.8333, 0.1159], ["Si", 0.1667, 1.0, 0.1159], ["Si", 0.3333, 0.3333, 0.1159], ["Si", 0.5, 0.6667, 0.1159], ["Si", 0.5, 0.1667, 0.1159], ["Si", 0.6667, 0.5, 0.1159], ["Si", 0.8333, 0.8333, 0.1159], ["Si", 0.6667, 1.0, 0.1159], ["Si", 0.8333, 0.3333, 0.1159], ["Si", 0.0, 0.6667, 0.1159], ["Si", 0.0, 0.1667, 0.1159], ["C", 0.1667, 0.6667, 0.1304], ["C", 0.3333, 0.0, 0.1304], ["C", 0.1667, 0.1667, 0.1304], ["C", 0.3333, 0.5, 0.1304], ["C", 0.5, 0.8333, 0.1304], ["C", 0.5, 0.3333, 0.1304], ["C", 0.6667, 0.6667, 0.1304], ["C", 0.8333, 0.0, 0.1304], ["C", 0.6667, 0.1667, 0.1304], ["C", 0.8333, 0.5, 0.1304], ["C", 0.0, 0.8333, 0.1304], ["C", 0.0, 0.3333, 0.1304], ["Si", 0.1667, 0.6667, 0.1738], ["Si", 0.3333, 0.0, 0.1738], ["Si", 0.1667, 0.1667, 0.1738], ["Si", 0.3333, 0.5, 0.1738], ["Si", 0.5, 0.8333, 0.1738], ["Si", 0.5, 0.3333, 0.1738], ["Si", 0.6667, 0.6667, 0.1738], ["Si", 0.8333, 0.0, 0.1738], ["Si", 0.6667, 0.1667, 0.1738], ["Si", 0.8333, 0.5, 0.1738], ["Si", 0.0, 0.8333, 0.1738], ["Si", 0.0, 0.3333, 0.1738], ["C", 1.0, 0.5, 0.1882], ["C", 0.1667, 0.8333, 0.1882], ["C", 0.0, 0.0, 0.1882], ["C", 0.1667, 0.3333, 0.1882], ["C", 0.3333, 0.6667, 0.1882], ["C", 0.3333, 0.1667, 0.1882], ["C", 0.5, 0.5, 0.1882], ["C", 0.6667, 0.8333, 0.1882], ["C", 0.5, 1.0, 0.1882], ["C", 0.6667, 0.3333, 0.1882], ["C", 0.8333, 0.6667, 0.1882], ["C", 0.8333, 0.1667, 0.1882], ["Si", 1.0, 0.5, 0.2318], ["Si", 0.1667, 0.8333, 0.2318], ["Si", 0.0, 0.0, 0.2318], ["Si", 0.1667, 0.3333, 0.2318], ["Si", 0.3333, 0.6667, 0.2318], ["Si", 0.3333, 0.1667, 0.2318], ["Si", 0.5, 0.5, 0.2318], ["Si", 0.6667, 0.8333, 0.2318], ["Si", 0.5, 1.0, 0.2318], ["Si", 0.6667, 0.3333, 0.2318], ["Si", 0.8333, 0.6667, 0.2318], ["Si", 0.8333, 0.1667, 0.2318], ["C", 0.1667, 0.6667, 0.2463], ["C", 0.3333, 0.0, 0.2463], ["C", 0.1667, 0.1667, 0.2463], ["C", 0.3333, 0.5, 0.2463], ["C", 0.5, 0.8333, 0.2463], ["C", 0.5, 0.3333, 0.2463], ["C", 0.6667, 0.6667, 0.2463], ["C", 0.8333, 0.0, 0.2463], ["C", 0.6667, 0.1667, 0.2463], ["C", 0.8333, 0.5, 0.2463], ["C", 0.0, 0.8333, 0.2463], ["C", 0.0, 0.3333, 0.2463], ["H", 0.1667, 0.6667, 0.2709], ["H", 0.3333, 0.0, 0.2709], ["H", 0.1667, 0.1667, 0.2709], ["H", 0.3333, 0.5, 0.2709], ["H", 0.5, 0.8333, 0.2709], ["H", 0.5, 0.3333, 0.2709], ["H", 0.6667, 0.6667, 0.2709], ["H", 0.8333, 0.0, 0.2709], ["H", 0.6667, 0.1667, 0.2709], ["H", 0.8333, 0.5, 0.2709], ["H", 0.0, 0.8333, 0.2709], ["H", 0.0, 0.3333, 0.2709], ["O", 0.5121, 0.9553, 0.7793], ["Nb", 0.7484, 0.7587, 0.8047], ["Nb", 0.3033, 0.3653, 0.841], ["O", 0.6717, 0.3098, 0.9619], ["O", 0.1619, 0.1358, 0.7256], ["N", 0.68, 0.8148, 0.6691], ["Nb", 0.4696, 0.5744, 0.7535], ["N", 0.4102, 0.3733, 0.7443], ["O", 0.6157, 0.5557, 0.7893], ["Ti", 0.135, 0.1721, 0.9405], ["N", 0.0581, 0.2213, 0.9049], ["O", 0.1624, 0.8429, 0.6692], ["O", 0.6779, 0.3241, 0.6664], ["O", 0.0551, 0.4923, 0.7903], ["Nb", 0.2348, 0.6578, 0.8157], ["O", 0.0011, 0.0226, 0.9625], ["O", 0.3201, 0.621, 0.7756], ["O", 0.6171, 0.7732, 0.7744], ["Ti", 0.9167, 0.128, 0.7033], ["O", 0.9309, 0.7688, 0.8056], ["Nb", 0.3335, 0.3459, 0.6953], ["O", 0.7845, 0.4423, 0.7887], ["Nb", 0.507, 0.0159, 0.8229], ["O", 0.0013, 0.8237, 0.7146], ["O", 0.4952, 0.5047, 0.9622], ["N", 0.3219, 0.8506, 0.8316], ["N", 0.8182, 0.9397, 0.7276], ["O", 0.2949, 0.543, 0.8382], ["Nb", 0.6764, 0.8777, 0.8791], ["Ti", 0.128, 0.8737, 0.8137], ["O", 0.1315, 0.9451, 0.8519], ["O", 0.7304, 0.4402, 0.8457], ["O", 0.9914, 0.0008, 0.6717], ["O", 0.4907, 0.0167, 0.9611], ["N", 0.3128, 0.9808, 0.7283], ["O", 0.1825, 0.8346, 0.962], ["N", 0.7512, 0.1388, 0.7278], ["O", 0.1919, 0.0615, 0.9111], ["N", 0.3153, 0.1628, 0.6722], ["O", 0.6039, 0.2625, 0.7218], ["Nb", 0.1184, 0.4686, 0.747], ["Nb", 0.6786, 0.1624, 0.934], ["O", 0.2959, 0.5099, 0.725], ["Nb", 0.3249, 0.84, 0.749], ["O", 0.3054, 0.148, 0.9624], ["Nb", 0.2443, 0.2145, 0.7682], ["Nb", 0.1887, 0.9997, 0.699], ["O", 0.1134, 0.528, 0.9032], ["O", 0.8177, 0.6698, 0.9607], ["O", 0.1584, 0.6656, 0.7273], ["O", 0.1926, 0.7832, 0.7828], ["Ti", 0.9117, 0.4632, 0.8226], ["O", 0.5211, 0.1961, 0.8404], ["Nb", 0.6448, 0.6476, 0.9376], ["Nb", 0.5079, 0.8148, 0.6868], ["N", 0.1188, 0.2839, 0.7782], ["Nb", 0.3307, 0.0112, 0.9301], ["N", 0.52, 0.9967, 0.6705], ["Nb", 0.9656, 0.6249, 0.7035], ["Nb", 0.0695, 0.0564, 0.8748], ["O", 0.8116, 0.158, 0.9629], ["Nb", 0.7886, 0.7738, 0.7021], ["O", 0.6588, 0.4875, 0.9093], ["Nb", 0.7343, 0.2967, 0.7518], ["O", 0.6618, 0.8084, 0.9624], ["O", 0.8008, 0.3086, 0.9034], ["N", 0.8015, 0.1927, 0.7836], ["O", 0.3163, 0.664, 0.9615], ["O", 0.0222, 0.5338, 0.9618], ["N", 0.8296, 0.1634, 0.6704], ["N", 0.3443, 0.677, 0.6695], ["Nb", 0.5882, 0.3623, 0.8086], ["O", 0.4254, 0.3531, 0.8717], ["O", 0.6704, 0.0105, 0.9101], ["O", 0.0338, 0.3037, 0.7233], ["O", 0.5918, 0.6613, 0.7201], ["O", 0.0594, 0.6349, 0.8364], ["N", 0.9385, 0.3236, 0.8445], ["O", 0.195, 0.037, 0.7902], ["O", 0.1717, 0.3265, 0.6699], ["Ti", 0.6639, 0.1718, 0.6891], ["N", 0.8496, 0.9817, 0.7961], ["N", 0.3851, 0.3319, 0.8066], ["O", 0.1758, 0.3292, 0.9636], ["O", 0.9906, 0.5222, 0.6698], ["N", 0.1145, 0.2021, 0.8422], ["N", 0.4741, 0.4684, 0.6704], ["N", 0.5031, 0.1606, 0.909], ["O", 0.7891, 0.5899, 0.7194], ["O", 0.8513, 0.6778, 0.6675], ["Nb", 0.7123, 0.9847, 0.7613], ["O", 0.2811, 0.8381, 0.9115], ["O", 0.6708, 0.7422, 0.8418], ["Ti", 0.1776, 0.6623, 0.9379], ["Nb", 0.9458, 0.1831, 0.8069], ["N", 0.5823, 0.7048, 0.903], ["O", 0.4901, 0.835, 0.7304], ["O", 0.9192, 0.4547, 0.7338], ["Nb", 0.5929, 0.3377, 0.8831], ["Nb", 0.988, 0.3428, 0.8887], ["N", 0.6241, 0.975, 0.8452], ["O", 0.5513, 0.2182, 0.7808], ["N", 0.876, 0.9387, 0.8805]]}, "definitions": "The barrier for holes is the channel's valence edge less the insulator's, and that for electrons is the insulator's conduction edge less the channel's. By our own rule, the glass's valence edge passes over one filled level for every 20 anions, which in oxides usually puts it 0.2 to 0.7 eV under the highest, and with nitrogen can put it further. Its conduction edge passes over up to as many empty levels that are spread over fewer than ten atoms.", "run_times": ["r²SCAN and HSE06 on the channel's crystal (8 atoms): 8 s on 16 vCPUs (Intel Xeon).", "melt, quench and vibrations of the glass with PET-MAD, 6 runs (108 atoms): 1,776 to 2,561 s each on 4 vCPUs (AMD EPYC).", "r²SCAN relaxation of the glass in the DFT code, 6 runs (108 atoms): 323 to 828 s each on 16 vCPUs (AMD EPYC, Intel Xeon).", "levels of the glass in the DFT code, once with HSE06 and twice with dielectric-dependent PBE0, 6 runs (108 atoms): 429 to 941 s each on 16 vCPUs (AMD EPYC, Intel Xeon).", "melt and quench of the insulator on the channel with PET-MAD, 10 runs (271 atoms): 695 to 1,587 s each on 16 vCPUs (AMD EPYC, Intel Xeon).", "r²SCAN relaxation of the stack in the DFT code, 10 runs (367 atoms): 182 to 690 s each on 16 vCPUs (AMD EPYC, Intel Xeon)."]}